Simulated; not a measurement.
{"material": "amorphous Ta₀.₉Ga₀.₁O₂.₄ on 4H-SiC", "family": "amorphous insulators on GaN and silicon carbide", "design": {"channel": "4H-SiC", "host": "Ta", "guest": "Ga", "share": 0.1, "nitrogen": 0}, "what": "one periodic stack of amorphous Ta₀.₉Ga₀.₁O₂.₄ and 4H-SiC(0001), with two interfaces", "formula": "Ga3Ta25C120H24O79Si120", "method": "Quenched from the melt with the learned potential PET-MAD, and partly relaxed in r²SCAN with the channel's inner planes held. The barriers use this stack's line-up, HSE06 edges for the channel, and dielectric-dependent PBE0 edges for the vibrating glass. The channel is two mirrored halves, whose backs are capped with hydrogen and face each other across a gap.", "check_against_measurements": {"summary": "Barriers for holes were compared with 18 photoemission values from three groups, mostly of simple oxides on GaN. A change of insulator within one group's values was 0.63 eV off, against 1.03 eV for predicting no change, but among the metal oxides alone it was hardly better than predicting no change. Barriers for electrons failed the same check (1.6 eV off, no better than no change), and oxynitrides, the interface's own dipole and the other properties are unchecked.", "properties": {"barrier for holes": {"bar": "missed, with an error in a change of 0.63 eV, where 0.5 was allowed and predicting no change gives 1.03", "least_change_taken_as_resolved": "0.65 eV"}}, "failed": {"barrier for electrons": "an error in a change of 1.63 eV, against a bar of 0.50 and 1.60 for predicting no change"}}, "known_limit": "Against 12 measured cases on GaN and SiC, ten of this method's conduction edges were within about 0.8 eV, as often high as low. MgO's was about 3 eV too low, and that of an oxide of Al and Ti 1.5 eV too high. So a change in the barrier for electrons between insulators was no better than predicting none.", "caveats": ["By our own rule, a cell is partly crystallised if its cations' strongest Bragg peak is over half a perfect crystal's. Glassy ones have 0.15 to 0.4 of it, and some lie between.", "The hybrid's gaps of these glasses can miss those of real films by about 2 eV either way. Silica's is 9.9 eV against a measured 8.9 (Afanas'ev and Stesmans, 2000), and MgO's barriers on GaN are 2.3 eV for holes and 0.1 for electrons, against a measured 1.2 and 2.8 (Supardan and colleagues, 2019)."], "quench_ps": 13.8, "partly_crystallised": false, "strongest_bragg_peak_of_the_cations": 0.352, "barriers_ev": {"electrons": 0.04, "holes": 2.477}, "r2scan_gap_at_one_k_point_ev": 2.02, "largest_force_left_ev_angstrom": 0.097, "structure_from_learned_potential": {"lattice_angstrom": [[9.228, 5.328, 0.0], [-9.228, 5.328, 0.0], [0.0, 0.0, 45.589]], "sites_fractional": [["Si", 0.9973, 0.5064, 0.6006], ["Si", 0.1604, 0.8352, 0.6009], ["Si", 1.0, 0.0051, 0.6001], ["Si", 0.1726, 0.3365, 0.6018], ["Si", 0.3304, 0.6695, 0.6027], ["Si", 0.3355, 0.17, 0.6015], ["Si", 0.501, 0.5025, 0.6004], ["Si", 0.6665, 0.8364, 0.6016], ["Si", 0.4978, 0.0039, 0.6019], ["Si", 0.6663, 0.3348, 0.6018], ["Si", 0.8317, 0.6729, 0.6001], ["Si", 0.8359, 0.176, 0.6022], ["C", 0.1659, 0.6702, 0.5876], ["C", 0.3309, 0.0014, 0.5879], ["C", 0.1685, 0.1689, 0.5875], ["C", 0.3344, 0.5051, 0.5877], ["C", 0.4986, 0.8359, 0.5891], ["C", 0.5008, 0.335, 0.5871], ["C", 0.6651, 0.6705, 0.5871], ["C", 0.8324, 0.0057, 0.588], ["C", 0.6666, 0.1688, 0.5877], ["C", 0.8298, 0.503, 0.5871], ["C", 0.9975, 0.838, 0.5861], ["C", 0.0041, 0.3397, 0.5884], ["Si", 0.1667, 0.6671, 0.5461], ["Si", 0.3328, 0.0003, 0.5462], ["Si", 0.1672, 0.1669, 0.546], ["Si", 0.3332, 0.5011, 0.5462], ["Si", 0.4996, 0.8336, 0.5466], ["Si", 0.5003, 0.3334, 0.5459], ["Si", 0.6663, 0.6673, 0.5458], ["Si", 0.8328, 0.0011, 0.5462], ["Si", 0.6667, 0.1669, 0.5462], ["Si", 0.8322, 0.5002, 0.5459], ["Si", 0.9997, 0.8342, 0.5454], ["Si", 0.0009, 0.3345, 0.5464], ["C", 0.1667, 0.5, 0.5322], ["C", 0.3333, 0.8333, 0.5322], ["C", 0.1667, 1.0, 0.5322], ["C", 0.3333, 0.3333, 0.5322], ["C", 0.5, 0.6667, 0.5322], ["C", 0.5, 0.1667, 0.5322], ["C", 0.6667, 0.5, 0.5322], ["C", 0.8333, 0.8333, 0.5322], ["C", 0.6667, 1.0, 0.5322], ["C", 0.8333, 0.3333, 0.5322], ["C", 0.0, 0.6667, 0.5322], ["C", 0.0, 0.1667, 0.5322], ["Si", 0.1667, 0.5, 0.4907], ["Si", 0.3333, 0.8333, 0.4907], ["Si", 0.1667, 1.0, 0.4907], ["Si", 0.3333, 0.3333, 0.4907], ["Si", 0.5, 0.6667, 0.4907], ["Si", 0.5, 0.1667, 0.4907], ["Si", 0.6667, 0.5, 0.4907], ["Si", 0.8333, 0.8333, 0.4907], ["Si", 0.6667, 1.0, 0.4907], ["Si", 0.8333, 0.3333, 0.4907], ["Si", 0.0, 0.6667, 0.4907], ["Si", 0.0, 0.1667, 0.4907], ["C", 0.1667, 0.6667, 0.4768], ["C", 0.3333, 0.0, 0.4768], ["C", 0.1667, 0.1667, 0.4768], ["C", 0.3333, 0.5, 0.4768], ["C", 0.5, 0.8333, 0.4768], ["C", 0.5, 0.3333, 0.4768], ["C", 0.6667, 0.6667, 0.4768], ["C", 0.8333, 0.0, 0.4768], ["C", 0.6667, 0.1667, 0.4768], ["C", 0.8333, 0.5, 0.4768], ["C", 0.0, 0.8333, 0.4768], ["C", 0.0, 0.3333, 0.4768], ["Si", 0.1667, 0.6667, 0.4354], ["Si", 0.3333, 0.0, 0.4354], ["Si", 0.1667, 0.1667, 0.4354], ["Si", 0.3333, 0.5, 0.4354], ["Si", 0.5, 0.8333, 0.4354], ["Si", 0.5, 0.3333, 0.4354], ["Si", 0.6667, 0.6667, 0.4354], ["Si", 0.8333, 0.0, 0.4354], ["Si", 0.6667, 0.1667, 0.4354], ["Si", 0.8333, 0.5, 0.4354], ["Si", 0.0, 0.8333, 0.4354], ["Si", 0.0, 0.3333, 0.4354], ["C", 1.0, 0.5, 0.4217], ["C", 0.1667, 0.8333, 0.4217], ["C", 0.0, 0.0, 0.4217], ["C", 0.1667, 0.3333, 0.4217], ["C", 0.3333, 0.6667, 0.4217], ["C", 0.3333, 0.1667, 0.4217], ["C", 0.5, 0.5, 0.4217], ["C", 0.6667, 0.8333, 0.4217], ["C", 0.5, 1.0, 0.4217], ["C", 0.6667, 0.3333, 0.4217], ["C", 0.8333, 0.6667, 0.4217], ["C", 0.8333, 0.1667, 0.4217], ["Si", 1.0, 0.5, 0.3802], ["Si", 0.1667, 0.8333, 0.3802], ["Si", 0.0, 0.0, 0.3802], ["Si", 0.1667, 0.3333, 0.3802], ["Si", 0.3333, 0.6667, 0.3802], ["Si", 0.3333, 0.1667, 0.3802], ["Si", 0.5, 0.5, 0.3802], ["Si", 0.6667, 0.8333, 0.3802], ["Si", 0.5, 1.0, 0.3802], ["Si", 0.6667, 0.3333, 0.3802], ["Si", 0.8333, 0.6667, 0.3802], ["Si", 0.8333, 0.1667, 0.3802], ["C", 0.1667, 0.6667, 0.3664], ["C", 0.3333, 0.0, 0.3664], ["C", 0.1667, 0.1667, 0.3664], ["C", 0.3333, 0.5, 0.3664], ["C", 0.5, 0.8333, 0.3664], ["C", 0.5, 0.3333, 0.3664], ["C", 0.6667, 0.6667, 0.3664], ["C", 0.8333, 0.0, 0.3664], ["C", 0.6667, 0.1667, 0.3664], ["C", 0.8333, 0.5, 0.3664], ["C", 0.0, 0.8333, 0.3664], ["C", 0.0, 0.3333, 0.3664], ["H", 0.1667, 0.6667, 0.3429], ["H", 0.3333, 0.0, 0.3429], ["H", 0.1667, 0.1667, 0.3429], ["H", 0.3333, 0.5, 0.3429], ["H", 0.5, 0.8333, 0.3429], ["H", 0.5, 0.3333, 0.3429], ["H", 0.6667, 0.6667, 0.3429], ["H", 0.8333, 0.0, 0.3429], ["H", 0.6667, 0.1667, 0.3429], ["H", 0.8333, 0.5, 0.3429], ["H", 0.0, 0.8333, 0.3429], ["H", 0.0, 0.3333, 0.3429], ["Si", 0.9991, 0.5004, 0.0001], ["Si", 0.1701, 0.8378, 0.999], ["Si", 0.9988, 0.0015, 0.0005], ["Si", 0.1681, 0.3378, 0.0004], ["Si", 0.3369, 0.6701, 0.0003], ["Si", 0.3335, 0.1649, 0.9987], ["Si", 0.4977, 0.5003, 0.9996], ["Si", 0.668, 0.8383, 0.0006], ["Si", 0.499, 0.0008, 0.0001], ["Si", 0.6707, 0.3381, 0.999], ["Si", 0.8362, 0.6675, 0.9994], ["Si", 0.8365, 0.1693, 0.0003], ["C", 0.1675, 0.6683, 0.0127], ["C", 0.3346, 0.0019, 0.0143], ["C", 0.1681, 0.1692, 0.0129], ["C", 0.3339, 0.5024, 0.0144], ["C", 0.5013, 0.8359, 0.0144], ["C", 0.5007, 0.334, 0.0126], ["C", 0.6677, 0.6685, 0.0125], ["C", 0.8337, 0.0024, 0.0147], ["C", 0.6679, 0.1689, 0.0127], ["C", 0.8349, 0.5022, 0.0144], ["C", 0.0014, 0.8351, 0.0132], ["C", 0.0011, 0.3354, 0.0143], ["Si", 0.1667, 0.667, 0.0547], ["Si", 0.3335, 0.0004, 0.0552], ["Si", 0.1672, 0.1671, 0.0548], ["Si", 0.3333, 0.5004, 0.0554], ["Si", 0.5001, 0.8338, 0.0554], ["Si", 0.5, 0.3331, 0.0545], ["Si", 0.6669, 0.6668, 0.0547], ["Si", 0.8333, 0.0004, 0.0555], ["Si", 0.6668, 0.1672, 0.0547], ["Si", 0.8336, 0.5004, 0.0553], ["Si", 0.0003, 0.8334, 0.0548], ["Si", 0.0002, 0.3337, 0.0553], ["C", 0.1667, 0.5, 0.0689], ["C", 0.3333, 0.8333, 0.0689], ["C", 0.1667, 1.0, 0.0689], ["C", 0.3333, 0.3333, 0.0689], ["C", 0.5, 0.6667, 0.0689], ["C", 0.5, 0.1667, 0.0689], ["C", 0.6667, 0.5, 0.0689], ["C", 0.8333, 0.8333, 0.0689], ["C", 0.6667, 1.0, 0.0689], ["C", 0.8333, 0.3333, 0.0689], ["C", 0.0, 0.6667, 0.0689], ["C", 0.0, 0.1667, 0.0689], ["Si", 0.1667, 0.5, 0.1105], ["Si", 0.3333, 0.8333, 0.1105], ["Si", 0.1667, 1.0, 0.1105], ["Si", 0.3333, 0.3333, 0.1105], ["Si", 0.5, 0.6667, 0.1105], ["Si", 0.5, 0.1667, 0.1105], ["Si", 0.6667, 0.5, 0.1105], ["Si", 0.8333, 0.8333, 0.1105], ["Si", 0.6667, 1.0, 0.1105], ["Si", 0.8333, 0.3333, 0.1105], ["Si", 0.0, 0.6667, 0.1105], ["Si", 0.0, 0.1667, 0.1105], ["C", 0.1667, 0.6667, 0.1243], ["C", 0.3333, 0.0, 0.1243], ["C", 0.1667, 0.1667, 0.1243], ["C", 0.3333, 0.5, 0.1243], ["C", 0.5, 0.8333, 0.1243], ["C", 0.5, 0.3333, 0.1243], ["C", 0.6667, 0.6667, 0.1243], ["C", 0.8333, 0.0, 0.1243], ["C", 0.6667, 0.1667, 0.1243], ["C", 0.8333, 0.5, 0.1243], ["C", 0.0, 0.8333, 0.1243], ["C", 0.0, 0.3333, 0.1243], ["Si", 0.1667, 0.6667, 0.1657], ["Si", 0.3333, 0.0, 0.1657], ["Si", 0.1667, 0.1667, 0.1657], ["Si", 0.3333, 0.5, 0.1657], ["Si", 0.5, 0.8333, 0.1657], ["Si", 0.5, 0.3333, 0.1657], ["Si", 0.6667, 0.6667, 0.1657], ["Si", 0.8333, 0.0, 0.1657], ["Si", 0.6667, 0.1667, 0.1657], ["Si", 0.8333, 0.5, 0.1657], ["Si", 0.0, 0.8333, 0.1657], ["Si", 0.0, 0.3333, 0.1657], ["C", 1.0, 0.5, 0.1794], ["C", 0.1667, 0.8333, 0.1794], ["C", 0.0, 0.0, 0.1794], ["C", 0.1667, 0.3333, 0.1794], ["C", 0.3333, 0.6667, 0.1794], ["C", 0.3333, 0.1667, 0.1794], ["C", 0.5, 0.5, 0.1794], ["C", 0.6667, 0.8333, 0.1794], ["C", 0.5, 1.0, 0.1794], ["C", 0.6667, 0.3333, 0.1794], ["C", 0.8333, 0.6667, 0.1794], ["C", 0.8333, 0.1667, 0.1794], ["Si", 1.0, 0.5, 0.2209], ["Si", 0.1667, 0.8333, 0.2209], ["Si", 0.0, 0.0, 0.2209], ["Si", 0.1667, 0.3333, 0.2209], ["Si", 0.3333, 0.6667, 0.2209], ["Si", 0.3333, 0.1667, 0.2209], ["Si", 0.5, 0.5, 0.2209], ["Si", 0.6667, 0.8333, 0.2209], ["Si", 0.5, 1.0, 0.2209], ["Si", 0.6667, 0.3333, 0.2209], ["Si", 0.8333, 0.6667, 0.2209], ["Si", 0.8333, 0.1667, 0.2209], ["C", 0.1667, 0.6667, 0.2348], ["C", 0.3333, 0.0, 0.2348], ["C", 0.1667, 0.1667, 0.2348], ["C", 0.3333, 0.5, 0.2348], ["C", 0.5, 0.8333, 0.2348], ["C", 0.5, 0.3333, 0.2348], ["C", 0.6667, 0.6667, 0.2348], ["C", 0.8333, 0.0, 0.2348], ["C", 0.6667, 0.1667, 0.2348], ["C", 0.8333, 0.5, 0.2348], ["C", 0.0, 0.8333, 0.2348], ["C", 0.0, 0.3333, 0.2348], ["H", 0.1667, 0.6667, 0.2582], ["H", 0.3333, 0.0, 0.2582], ["H", 0.1667, 0.1667, 0.2582], ["H", 0.3333, 0.5, 0.2582], ["H", 0.5, 0.8333, 0.2582], ["H", 0.5, 0.3333, 0.2582], ["H", 0.6667, 0.6667, 0.2582], ["H", 0.8333, 0.0, 0.2582], ["H", 0.6667, 0.1667, 0.2582], ["H", 0.8333, 0.5, 0.2582], ["H", 0.0, 0.8333, 0.2582], ["H", 0.0, 0.3333, 0.2582], ["O", 0.3723, 0.5244, 0.6844], ["Ta", 0.9648, 0.9802, 0.7682], ["Ta", 0.9739, 0.8521, 0.8829], ["O", 0.6891, 0.3568, 0.9635], ["Ta", 0.7636, 0.1235, 0.7226], ["O", 0.6797, 0.8378, 0.6379], ["O", 0.5876, 0.8538, 0.8371], ["O", 0.4268, 0.4689, 0.7754], ["O", 0.2186, 0.2216, 0.6958], ["O", 0.4714, 0.6747, 0.9161], ["O", 0.6913, 0.2092, 0.7492], ["O", 0.6701, 0.9753, 0.9168], ["O", 0.665, 0.6144, 0.8071], ["O", 0.9121, 0.2929, 0.7061], ["O", 0.8238, 0.7915, 0.7617], ["Ta", 0.2962, 0.0011, 0.9329], ["O", 0.074, 0.9197, 0.7962], ["Ta", 0.5053, 0.1651, 0.6652], ["O", 0.1686, 0.3578, 0.9643], ["O", 0.5685, 0.6878, 0.7301], ["O", 0.9915, 0.0107, 0.6366], ["Ta", 0.1545, 0.4872, 0.8216], ["O", 0.8658, 0.9465, 0.8662], ["Ta", 0.626, 0.6276, 0.7645], ["O", 0.0881, 0.4408, 0.6732], ["O", 0.828, 0.1953, 0.85], ["O", 0.8546, 0.1743, 0.9643], ["O", 0.9695, 0.1679, 0.9164], ["O", 0.5455, 0.7705, 0.7796], ["Ta", 0.871, 0.3467, 0.6683], ["O", 0.4882, 0.9871, 0.9642], ["O", 0.858, 0.0604, 0.7485], ["O", 0.7953, 0.678, 0.8625], ["O", 0.2307, 0.3652, 0.8217], ["O", 0.8859, 0.0126, 0.8054], ["O", 0.5237, 0.3941, 0.8576], ["Ga", 0.4833, 0.3298, 0.8965], ["O", 0.3578, 0.0427, 0.6955], ["O", 0.8214, 0.0143, 0.6894], ["O", 0.1217, 0.0221, 0.859], ["O", 0.3263, 0.1459, 0.9632], ["Ta", 0.6915, 0.5226, 0.8388], ["Ta", 0.9828, 0.6902, 0.6644], ["O", 0.9745, 0.5164, 0.636], ["Ta", 0.8098, 0.5075, 0.935], ["O", 0.1668, 0.4821, 0.9182], ["Ta", 0.4948, 0.8459, 0.9351], ["Ta", 0.4702, 0.793, 0.74], ["O", 0.475, 0.495, 0.9642], ["O", 0.3999, 0.2188, 0.7545], ["O", 0.1301, 0.9471, 0.9112], ["O", 0.498, 0.4905, 0.636], ["Ta", 0.2762, 0.1233, 0.7201], ["O", 0.4906, 0.0195, 0.6377], ["Ta", 0.3438, 0.4975, 0.9349], ["Ga", 0.991, 0.5834, 0.8706], ["O", 0.1107, 0.5147, 0.8588], ["Ta", 0.4683, 0.8719, 0.8056], ["O", 0.5747, 0.9492, 0.716], ["Ta", 0.7826, 0.2789, 0.8171], ["Ta", 0.1909, 0.9587, 0.8288], ["O", 0.8507, 0.206, 0.6378], ["Ta", 0.2497, 0.6116, 0.6784], ["O", 0.1304, 0.8216, 0.6358], ["O", 0.3448, 0.3688, 0.909], ["O", 0.1832, 0.8527, 0.9639], ["O", 0.1505, 0.7188, 0.6842], ["O", 0.8518, 0.8457, 0.9155], ["O", 0.1328, 0.197, 0.7703], ["O", 0.8378, 0.6529, 0.9636], ["O", 0.8565, 0.507, 0.6826], ["O", 0.6577, 0.082, 0.8063], ["O", 0.6707, 0.8598, 0.9646], ["Ta", 0.8431, 0.9903, 0.9359], ["O", 0.9777, 0.9991, 0.9653], ["O", 0.355, 0.1834, 0.6378], ["O", 0.9249, 0.8083, 0.6858], ["O", 0.3535, 0.9259, 0.8281], ["O", 0.87, 0.3811, 0.9139], ["O", 0.4291, 0.1486, 0.9076], ["O", 0.9726, 0.3875, 0.8006], ["O", 0.6549, 0.3434, 0.8027], ["Ta", 0.8432, 0.9009, 0.6633], ["O", 0.3573, 0.6776, 0.9644], ["O", 0.1038, 0.9871, 0.7368], ["O", 0.8311, 0.4514, 0.8453], ["O", 0.6699, 0.4919, 0.7496], ["O", 0.0709, 0.7711, 0.8532], ["O", 0.674, 0.1921, 0.6853], ["O", 0.2923, 0.665, 0.8087], ["O", 0.3546, 0.8683, 0.9158], ["O", 0.3214, 0.6713, 0.6389], ["O", 0.2022, 0.3317, 0.6368], ["Ga", 0.6049, 0.3082, 0.761], ["O", 0.8371, 0.6922, 0.6357], ["O", 0.3023, 0.6706, 0.7202], ["Ta", 0.3563, 0.3669, 0.6644], ["Ta", 0.3008, 0.2867, 0.7905], ["O", 0.9836, 0.4842, 0.9641], ["O", 0.3239, 0.1574, 0.8149], ["O", 0.4141, 0.9014, 0.7677], ["O", 0.6549, 0.4702, 0.9128], ["Ta", 0.7817, 0.0013, 0.8386], ["Ta", 0.9957, 0.3407, 0.9352], ["O", 0.4904, 0.3206, 0.6843], ["O", 0.6656, 0.3193, 0.638], ["O", 0.953, 0.6546, 0.9038]]}, "structure_after_r2scan": {"lattice_angstrom": [[9.228, 5.328, 0.0], [-9.228, 5.328, 0.0], [0.0, 0.0, 45.589]], "sites_fractional": [["Si", 0.9974, 0.5024, 0.6004], ["Si", 0.1605, 0.8312, 0.6009], ["Si", 0.9996, 0.0015, 0.6], ["Si", 0.172, 0.3327, 0.6016], ["Si", 0.3306, 0.6662, 0.6025], ["Si", 0.3355, 0.1663, 0.6013], ["Si", 0.5007, 0.4985, 0.6007], ["Si", 0.666, 0.8326, 0.6013], ["Si", 0.4981, 0.0003, 0.6014], ["Si", 0.6659, 0.3314, 0.6015], ["Si", 0.8314, 0.6691, 0.6002], ["Si", 0.8357, 0.1723, 0.6017], ["C", 0.166, 0.667, 0.5875], ["C", 0.3307, 0.998, 0.5879], ["C", 0.168, 0.1657, 0.5875], ["C", 0.3345, 0.5019, 0.5879], ["C", 0.4986, 0.8329, 0.5889], ["C", 0.5007, 0.3322, 0.5871], ["C", 0.6647, 0.6667, 0.5872], ["C", 0.8322, 0.0026, 0.5879], ["C", 0.6667, 0.166, 0.5875], ["C", 0.83, 0.5001, 0.5873], ["C", 0.9977, 0.8348, 0.5863], ["C", 0.0043, 0.3366, 0.5883], ["Si", 0.1667, 0.6665, 0.5461], ["Si", 0.3326, 0.9996, 0.5462], ["Si", 0.1671, 0.1662, 0.5459], ["Si", 0.3333, 0.5005, 0.5463], ["Si", 0.4996, 0.833, 0.5465], ["Si", 0.5004, 0.3329, 0.5459], ["Si", 0.6661, 0.6664, 0.5458], ["Si", 0.8327, 0.0005, 0.5461], ["Si", 0.6666, 0.1664, 0.5461], ["Si", 0.8321, 0.4997, 0.5459], ["Si", 0.9996, 0.8336, 0.5455], ["Si", 0.0013, 0.3341, 0.5463], ["C", 0.1667, 0.5, 0.5322], ["C", 0.3333, 0.8333, 0.5322], ["C", 0.1667, 1.0, 0.5322], ["C", 0.3333, 0.3333, 0.5322], ["C", 0.5, 0.6667, 0.5322], ["C", 0.5, 0.1667, 0.5322], ["C", 0.6667, 0.5, 0.5322], ["C", 0.8333, 0.8333, 0.5322], ["C", 0.6667, 1.0, 0.5322], ["C", 0.8333, 0.3333, 0.5322], ["C", 0.0, 0.6667, 0.5322], ["C", 0.0, 0.1667, 0.5322], ["Si", 0.1667, 0.5, 0.4907], ["Si", 0.3333, 0.8333, 0.4907], ["Si", 0.1667, 1.0, 0.4907], ["Si", 0.3333, 0.3333, 0.4907], ["Si", 0.5, 0.6667, 0.4907], ["Si", 0.5, 0.1667, 0.4907], ["Si", 0.6667, 0.5, 0.4907], ["Si", 0.8333, 0.8333, 0.4907], ["Si", 0.6667, 1.0, 0.4907], ["Si", 0.8333, 0.3333, 0.4907], ["Si", 0.0, 0.6667, 0.4907], ["Si", 0.0, 0.1667, 0.4907], ["C", 0.1667, 0.6667, 0.4768], ["C", 0.3333, 0.0, 0.4768], ["C", 0.1667, 0.1667, 0.4768], ["C", 0.3333, 0.5, 0.4768], ["C", 0.5, 0.8333, 0.4768], ["C", 0.5, 0.3333, 0.4768], ["C", 0.6667, 0.6667, 0.4768], ["C", 0.8333, 0.0, 0.4768], ["C", 0.6667, 0.1667, 0.4768], ["C", 0.8333, 0.5, 0.4768], ["C", 0.0, 0.8333, 0.4768], ["C", 0.0, 0.3333, 0.4768], ["Si", 0.1667, 0.6667, 0.4354], ["Si", 0.3333, 0.0, 0.4354], ["Si", 0.1667, 0.1667, 0.4354], ["Si", 0.3333, 0.5, 0.4354], ["Si", 0.5, 0.8333, 0.4354], ["Si", 0.5, 0.3333, 0.4354], ["Si", 0.6667, 0.6667, 0.4354], ["Si", 0.8333, 0.0, 0.4354], ["Si", 0.6667, 0.1667, 0.4354], ["Si", 0.8333, 0.5, 0.4354], ["Si", 0.0, 0.8333, 0.4354], ["Si", 0.0, 0.3333, 0.4354], ["C", 1.0, 0.5, 0.4217], ["C", 0.1667, 0.8333, 0.4217], ["C", 0.0, 0.0, 0.4217], ["C", 0.1667, 0.3333, 0.4217], ["C", 0.3333, 0.6667, 0.4217], ["C", 0.3333, 0.1667, 0.4217], ["C", 0.5, 0.5, 0.4217], ["C", 0.6667, 0.8333, 0.4217], ["C", 0.5, 1.0, 0.4217], ["C", 0.6667, 0.3333, 0.4217], ["C", 0.8333, 0.6667, 0.4217], ["C", 0.8333, 0.1667, 0.4217], ["Si", 1.0, 0.5, 0.3802], ["Si", 0.1667, 0.8333, 0.3802], ["Si", 0.0, 0.0, 0.3802], ["Si", 0.1667, 0.3333, 0.3802], ["Si", 0.3333, 0.6667, 0.3802], ["Si", 0.3333, 0.1667, 0.3802], ["Si", 0.5, 0.5, 0.3802], ["Si", 0.6667, 0.8333, 0.3802], ["Si", 0.5, 1.0, 0.3802], ["Si", 0.6667, 0.3333, 0.3802], ["Si", 0.8333, 0.6667, 0.3802], ["Si", 0.8333, 0.1667, 0.3802], ["C", 0.1667, 0.6667, 0.3664], ["C", 0.3333, 0.0, 0.3664], ["C", 0.1667, 0.1667, 0.3664], ["C", 0.3333, 0.5, 0.3664], ["C", 0.5, 0.8333, 0.3664], ["C", 0.5, 0.3333, 0.3664], ["C", 0.6667, 0.6667, 0.3664], ["C", 0.8333, 0.0, 0.3664], ["C", 0.6667, 0.1667, 0.3664], ["C", 0.8333, 0.5, 0.3664], ["C", 0.0, 0.8333, 0.3664], ["C", 0.0, 0.3333, 0.3664], ["H", 0.1667, 0.6667, 0.3429], ["H", 0.3333, 0.0, 0.3429], ["H", 0.1667, 0.1667, 0.3429], ["H", 0.3333, 0.5, 0.3429], ["H", 0.5, 0.8333, 0.3429], ["H", 0.5, 0.3333, 0.3429], ["H", 0.6667, 0.6667, 0.3429], ["H", 0.8333, 0.0, 0.3429], ["H", 0.6667, 0.1667, 0.3429], ["H", 0.8333, 0.5, 0.3429], ["H", 0.0, 0.8333, 0.3429], ["H", 0.0, 0.3333, 0.3429], ["Si", 0.9979, 0.4972, 0.0002], ["Si", 0.1689, 0.8344, 0.9993], ["Si", 0.998, 0.9983, 0.0007], ["Si", 0.1674, 0.3352, 0.0006], ["Si", 0.3364, 0.6672, 0.0003], ["Si", 0.3325, 0.1619, 0.999], ["Si", 0.4967, 0.4973, 0.9998], ["Si", 0.6676, 0.8356, 0.0007], ["Si", 0.4978, 0.998, 0.0001], ["Si", 0.669, 0.3344, 0.9994], ["Si", 0.8354, 0.6645, 0.9994], ["Si", 0.8358, 0.1661, 0.0004], ["C", 0.1668, 0.6653, 0.0126], ["C", 0.3339, 0.9992, 0.0144], ["C", 0.1673, 0.1667, 0.0128], ["C", 0.3334, 0.5001, 0.0144], ["C", 0.5008, 0.8337, 0.0142], ["C", 0.4998, 0.3314, 0.0126], ["C", 0.6671, 0.6661, 0.0123], ["C", 0.8332, 0.9998, 0.0147], ["C", 0.6671, 0.1659, 0.0125], ["C", 0.8338, 0.4995, 0.0143], ["C", 0.0005, 0.8322, 0.0132], ["C", 0.0004, 0.3329, 0.0142], ["Si", 0.1666, 0.6663, 0.0547], ["Si", 0.3334, 0.9998, 0.0552], ["Si", 0.1669, 0.1667, 0.0548], ["Si", 0.3332, 0.5, 0.0554], ["Si", 0.5, 0.8334, 0.0554], ["Si", 0.4998, 0.3326, 0.0546], ["Si", 0.6668, 0.6664, 0.0547], ["Si", 0.8331, 1.0, 0.0556], ["Si", 0.6665, 0.1664, 0.0547], ["Si", 0.8334, 0.4999, 0.0553], ["Si", 0.0, 0.8328, 0.0548], ["Si", 1.0, 0.3332, 0.0554], ["C", 0.1667, 0.5, 0.0689], ["C", 0.3333, 0.8333, 0.0689], ["C", 0.1667, 1.0, 0.0689], ["C", 0.3333, 0.3333, 0.0689], ["C", 0.5, 0.6667, 0.0689], ["C", 0.5, 0.1667, 0.0689], ["C", 0.6667, 0.5, 0.0689], ["C", 0.8333, 0.8333, 0.0689], ["C", 0.6667, 1.0, 0.0689], ["C", 0.8333, 0.3333, 0.0689], ["C", 0.0, 0.6667, 0.0689], ["C", 0.0, 0.1667, 0.0689], ["Si", 0.1667, 0.5, 0.1105], ["Si", 0.3333, 0.8333, 0.1105], ["Si", 0.1667, 1.0, 0.1105], ["Si", 0.3333, 0.3333, 0.1105], ["Si", 0.5, 0.6667, 0.1105], ["Si", 0.5, 0.1667, 0.1105], ["Si", 0.6667, 0.5, 0.1105], ["Si", 0.8333, 0.8333, 0.1105], ["Si", 0.6667, 1.0, 0.1105], ["Si", 0.8333, 0.3333, 0.1105], ["Si", 0.0, 0.6667, 0.1105], ["Si", 0.0, 0.1667, 0.1105], ["C", 0.1667, 0.6667, 0.1243], ["C", 0.3333, 0.0, 0.1243], ["C", 0.1667, 0.1667, 0.1243], ["C", 0.3333, 0.5, 0.1243], ["C", 0.5, 0.8333, 0.1243], ["C", 0.5, 0.3333, 0.1243], ["C", 0.6667, 0.6667, 0.1243], ["C", 0.8333, 0.0, 0.1243], ["C", 0.6667, 0.1667, 0.1243], ["C", 0.8333, 0.5, 0.1243], ["C", 0.0, 0.8333, 0.1243], ["C", 0.0, 0.3333, 0.1243], ["Si", 0.1667, 0.6667, 0.1657], ["Si", 0.3333, 0.0, 0.1657], ["Si", 0.1667, 0.1667, 0.1657], ["Si", 0.3333, 0.5, 0.1657], ["Si", 0.5, 0.8333, 0.1657], ["Si", 0.5, 0.3333, 0.1657], ["Si", 0.6667, 0.6667, 0.1657], ["Si", 0.8333, 0.0, 0.1657], ["Si", 0.6667, 0.1667, 0.1657], ["Si", 0.8333, 0.5, 0.1657], ["Si", 0.0, 0.8333, 0.1657], ["Si", 0.0, 0.3333, 0.1657], ["C", 1.0, 0.5, 0.1794], ["C", 0.1667, 0.8333, 0.1794], ["C", 0.0, 0.0, 0.1794], ["C", 0.1667, 0.3333, 0.1794], ["C", 0.3333, 0.6667, 0.1794], ["C", 0.3333, 0.1667, 0.1794], ["C", 0.5, 0.5, 0.1794], ["C", 0.6667, 0.8333, 0.1794], ["C", 0.5, 1.0, 0.1794], ["C", 0.6667, 0.3333, 0.1794], ["C", 0.8333, 0.6667, 0.1794], ["C", 0.8333, 0.1667, 0.1794], ["Si", 1.0, 0.5, 0.2209], ["Si", 0.1667, 0.8333, 0.2209], ["Si", 0.0, 0.0, 0.2209], ["Si", 0.1667, 0.3333, 0.2209], ["Si", 0.3333, 0.6667, 0.2209], ["Si", 0.3333, 0.1667, 0.2209], ["Si", 0.5, 0.5, 0.2209], ["Si", 0.6667, 0.8333, 0.2209], ["Si", 0.5, 1.0, 0.2209], ["Si", 0.6667, 0.3333, 0.2209], ["Si", 0.8333, 0.6667, 0.2209], ["Si", 0.8333, 0.1667, 0.2209], ["C", 0.1667, 0.6667, 0.2348], ["C", 0.3333, 0.0, 0.2348], ["C", 0.1667, 0.1667, 0.2348], ["C", 0.3333, 0.5, 0.2348], ["C", 0.5, 0.8333, 0.2348], ["C", 0.5, 0.3333, 0.2348], ["C", 0.6667, 0.6667, 0.2348], ["C", 0.8333, 0.0, 0.2348], ["C", 0.6667, 0.1667, 0.2348], ["C", 0.8333, 0.5, 0.2348], ["C", 0.0, 0.8333, 0.2348], ["C", 0.0, 0.3333, 0.2348], ["H", 0.1667, 0.6667, 0.2582], ["H", 0.3333, 0.0, 0.2582], ["H", 0.1667, 0.1667, 0.2582], ["H", 0.3333, 0.5, 0.2582], ["H", 0.5, 0.8333, 0.2582], ["H", 0.5, 0.3333, 0.2582], ["H", 0.6667, 0.6667, 0.2582], ["H", 0.8333, 0.0, 0.2582], ["H", 0.6667, 0.1667, 0.2582], ["H", 0.8333, 0.5, 0.2582], ["H", 0.0, 0.8333, 0.2582], ["H", 0.0, 0.3333, 0.2582], ["O", 0.3714, 0.5122, 0.6843], ["Ta", 0.9752, 0.9621, 0.7673], ["Ta", 0.9787, 0.8367, 0.8836], ["O", 0.686, 0.3491, 0.9636], ["Ta", 0.7725, 0.1065, 0.7219], ["O", 0.6784, 0.8305, 0.6375], ["O", 0.5926, 0.832, 0.8365], ["O", 0.4403, 0.4494, 0.7768], ["O", 0.2162, 0.2073, 0.6948], ["O", 0.4723, 0.6702, 0.916], ["O", 0.7016, 0.1931, 0.7488], ["O", 0.672, 0.9692, 0.9164], ["O", 0.6862, 0.6044, 0.8059], ["O", 0.9178, 0.2756, 0.7051], ["O", 0.8331, 0.7752, 0.7597], ["Ta", 0.3003, 0.9954, 0.9339], ["O", 0.0775, 0.8949, 0.7954], ["Ta", 0.5106, 0.1584, 0.6647], ["O", 0.168, 0.3541, 0.9643], ["O", 0.5739, 0.6679, 0.7297], ["O", 0.991, 0.0034, 0.6365], ["Ta", 0.1576, 0.4638, 0.8216], ["O", 0.8712, 0.9277, 0.8647], ["Ta", 0.6359, 0.6092, 0.7639], ["O", 0.0912, 0.4358, 0.6735], ["O", 0.8332, 0.1762, 0.8491], ["O", 0.8551, 0.1688, 0.9642], ["O", 0.9721, 0.1616, 0.9164], ["O", 0.5511, 0.7483, 0.7792], ["Ta", 0.8751, 0.3382, 0.6683], ["O", 0.4849, 0.9832, 0.9638], ["O", 0.8692, 0.045, 0.7474], ["O", 0.7991, 0.6592, 0.8628], ["O", 0.2364, 0.3437, 0.8224], ["O", 0.8902, 0.9911, 0.8041], ["O", 0.5251, 0.382, 0.8566], ["Ga", 0.4843, 0.3245, 0.8959], ["O", 0.3608, 0.0291, 0.694], ["O", 0.8215, 0.9981, 0.6885], ["O", 0.1265, 0.0006, 0.8584], ["O", 0.3258, 0.1414, 0.9634], ["Ta", 0.6972, 0.5067, 0.8385], ["Ta", 0.987, 0.6809, 0.6644], ["O", 0.9763, 0.51, 0.6361], ["Ta", 0.8088, 0.498, 0.9358], ["O", 0.1664, 0.4761, 0.9181], ["Ta", 0.4969, 0.8409, 0.9352], ["Ta", 0.4781, 0.776, 0.7398], ["O", 0.4743, 0.49, 0.9642], ["O", 0.4077, 0.2026, 0.7535], ["O", 0.1321, 0.936, 0.9116], ["O", 0.4972, 0.4829, 0.6363], ["Ta", 0.2855, 0.1157, 0.7185], ["O", 0.4924, 0.0131, 0.6372], ["Ta", 0.3443, 0.4934, 0.935], ["Ga", 0.9922, 0.5631, 0.8711], ["O", 0.1106, 0.4948, 0.8581], ["Ta", 0.4701, 0.8449, 0.8057], ["O", 0.5814, 0.9326, 0.7157], ["Ta", 0.787, 0.2599, 0.8166], ["Ta", 0.1921, 0.9321, 0.8285], ["O", 0.8511, 0.2007, 0.6374], ["Ta", 0.2549, 0.6056, 0.6783], ["O", 0.1316, 0.8142, 0.6359], ["O", 0.349, 0.3677, 0.9087], ["O", 0.1823, 0.8466, 0.964], ["O", 0.1527, 0.7092, 0.6849], ["O", 0.8553, 0.8401, 0.915], ["O", 0.1432, 0.1798, 0.7713], ["O", 0.8376, 0.6473, 0.9634], ["O", 0.8589, 0.4966, 0.683], ["O", 0.6626, 0.0616, 0.806], ["O", 0.6707, 0.8566, 0.9644], ["Ta", 0.8444, 0.984, 0.9358], ["O", 0.9769, 0.9926, 0.9652], ["O", 0.3552, 0.1774, 0.6377], ["O", 0.931, 0.7994, 0.6856], ["O", 0.3548, 0.8982, 0.8282], ["O", 0.8682, 0.371, 0.9141], ["O", 0.4266, 0.1433, 0.9078], ["O", 0.9771, 0.3658, 0.8002], ["O", 0.6584, 0.3242, 0.8021], ["Ta", 0.8427, 0.8844, 0.6622], ["O", 0.3583, 0.6734, 0.9643], ["O", 0.1146, 0.977, 0.7359], ["O", 0.8319, 0.4303, 0.8453], ["O", 0.6775, 0.4733, 0.7487], ["O", 0.0721, 0.7489, 0.8527], ["O", 0.6772, 0.1827, 0.685], ["O", 0.2943, 0.6406, 0.8074], ["O", 0.3573, 0.8636, 0.9156], ["O", 0.3232, 0.6661, 0.6388], ["O", 0.1998, 0.3248, 0.6368], ["Ga", 0.6103, 0.2889, 0.7604], ["O", 0.8369, 0.6865, 0.6362], ["O", 0.3074, 0.6583, 0.7205], ["Ta", 0.3526, 0.3539, 0.664], ["Ta", 0.3103, 0.2674, 0.7918], ["O", 0.9803, 0.4778, 0.964], ["O", 0.3291, 0.132, 0.8148], ["O", 0.4242, 0.884, 0.7679], ["O", 0.6572, 0.4617, 0.9124], ["Ta", 0.7865, 0.9825, 0.8373], ["Ta", 0.9961, 0.3333, 0.9355], ["O", 0.4857, 0.306, 0.6855], ["O", 0.6637, 0.3143, 0.6379], ["O", 0.9577, 0.6436, 0.9037]]}, "definitions": "The barrier for holes is the channel's valence edge less the insulator's, and that for electrons is the insulator's conduction edge less the channel's. By our own rule, the glass's valence edge passes over one filled level for every 20 anions, which in oxides usually puts it 0.2 to 0.7 eV under the highest, and with nitrogen can put it further. Its conduction edge passes over up to as many empty levels that are spread over fewer than ten atoms.", "run_times": ["r²SCAN and HSE06 on the channel's crystal (8 atoms): 8 s on 16 vCPUs (Intel Xeon).", "melt, quench and vibrations of the glass with PET-MAD, 6 runs (102 atoms): 1,835 to 2,426 s each on 4 vCPUs (AMD EPYC).", "r²SCAN relaxation of the glass in the DFT code, 6 runs (102 atoms): 229 to 603 s each on 16 vCPUs (AMD EPYC).", "levels of the glass in the DFT code, once with HSE06 and twice with dielectric-dependent PBE0, 6 runs (102 atoms): 253 to 460 s each on 16 vCPUs (AMD EPYC, Intel Xeon).", "melt and quench of the insulator on the channel with PET-MAD, 10 runs (275 atoms): 1,042 to 1,812 s each on 16 vCPUs (AMD EPYC).", "r²SCAN relaxation of the stack in the DFT code, 10 runs (371 atoms): 186 to 407 s each on 16 vCPUs (AMD EPYC, Intel Xeon)."]}